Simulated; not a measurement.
{"formula": "Mg6Pt5Cu", "space_group": "P2/m", "property": "plasma frequency and Fermi velocity", "method": {"name": "r²SCAN", "program": "The DFT code and BoltzTraP2 26.3.1", "known_error": "In our tests on 28 metals, its plasma frequencies missed the measured ones by 13% in the median and were mostly too high, most of all in the magnets Fe and FeSn, at 1.7 and 2.6 times the measured."}, "notes": ["BoltzTraP2 interpolated the bands from 2398 irreducible k-points. The sums over the Fermi surface are at 300 K, without spin–orbit coupling. The plasma frequency is Drude's, unscreened. All electrons are taken to have one mean free path λ, which isn't calculated. Correlations that make electrons heavier are left out."], "values": {"plasma_frequency_eV": 5.89, "rms_fermi_velocity_1e5_m_per_s": 9.37, "resistivity_times_mean_free_path_1e-16_ohm_m2": 14.4, "lowest_plasma_frequency_eV": 5.06, "highest_plasma_frequency_eV": 6.73, "resistivity_times_mean_free_path_along_best_axis_1e-16_ohm_m2": 11.5, "resistivity_times_mean_free_path_along_worst_axis_1e-16_ohm_m2": 18.4}, "structure": {"cell": {"a": 4.598, "b": 5.917, "c": 6.888, "beta": 99.05}, "sites": [["Mg", "2i", 0, 0.2478, 0], ["Mg", "4o", 0.3203, 0.2492, 0.6612], ["Pt", "1d", 0.5, 0, 0], ["Pt", "2m", 0.1757, 0, 0.3291], ["Pt", "2n", 0.178, 0.5, 0.3227], ["Cu", "1e", 0.5, 0.5, 0]], "relaxed_in": "r²SCAN", "starting_structure": "a calculated one from the Alexandria database"}, "ground_state": {"method": "r²SCAN", "program": "dft", "energy_above_hull_meV_per_atom": 16, "magnetic_order": "none"}, "notes_on_the_results": {"notes": ["The plasma frequency is 6.73 eV at 22° from the normal to the bc plane, 5.76 at 9° from [10−1] and 5.06 along b, with a root mean square of 5.89. On their own k-mesh, these sums have 0.23 states per eV and atom at the Fermi level.", "The resistivity times λ is 11.5 × 10⁻¹⁶ Ω m² at 21° from the normal to the bc plane, 15.1 at 9° from [10−1] and 18.4 along b, with a harmonic mean of 14.4."]}, "run_times": {"this_property": ["r²SCAN single point with band energies, 9 runs (12 atoms, 270 k-points): from 11 s (bands at 320 k-points) to 41 s (bands at 820 k-points) on 16 vCPUs, summing to 3.1 min.", "BoltzTraP2, band interpolation and Boltzmann transport, 4 runs (12 atoms, 6 bands): from 16 s (820 irreducible k-points) to 42 s (2,398 irreducible k-points) on 4 vCPUs (AMD EPYC), summing to 95 s.", "Together these used 56 vCPU-minutes."]}}